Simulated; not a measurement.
{"formula": "Sr3Sb", "space_group": "Pnma", "property": "plasma frequency and Fermi velocity", "method": {"name": "r²SCAN+rVV10", "program": "The DFT code and BoltzTraP2 26.3.1", "known_error": "In our tests on 28 metals, its plasma frequencies missed the measured ones by 13% in the median and were mostly too high, most of all in the magnets Fe and FeSn, at 1.7 and 2.6 times the measured."}, "notes": ["BoltzTraP2 interpolated the bands from 378 irreducible k-points. The sums over the Fermi surface are at 300 K, without spin–orbit coupling. The plasma frequency is Drude's, unscreened. All electrons are taken to have one mean free path λ, which isn't calculated. Correlations that make electrons heavier are left out.", "These are the figures of the magnetic order that is given, and can change much with that order."], "caution": "The crystal's structure or ground state is in some doubt; see the notes after the results.", "structure": {"cell": {"a": 8.596, "b": 10.896, "c": 7.316}, "sites": [["Sr", "4c", 0.0332, 0.25, 0.141], ["Sr", "8d", 0.1738, 0.0593, 0.6595], ["Sb", "4c", 0.378, 0.25, 0.9296]], "relaxed_in": "r²SCAN+rVV10", "starting_structure": "a calculated one from the Alexandria database"}, "values": {"plasma_frequency_eV": 0.84, "rms_fermi_velocity_1e5_m_per_s": 1.93, "resistivity_times_mean_free_path_1e-16_ohm_m2": 143, "lowest_plasma_frequency_eV": 0.56, "highest_plasma_frequency_eV": 1.07, "resistivity_times_mean_free_path_along_best_axis_1e-16_ohm_m2": 99.7, "resistivity_times_mean_free_path_along_worst_axis_1e-16_ohm_m2": 275, "spin_polarisation_of_current_percent": 99}, "ground_state": {"method": "r²SCAN+rVV10", "program": "dft", "energy_above_hull_meV_per_atom": 75, "magnetic_order": "ferromagnetic", "kind_of_order_is_decided_in_this_method": false}, "notes_on_the_results": {"notes": ["The plasma frequency is 1.07 eV along b, 0.81 along a and 0.56 along c, with a root mean square of 0.84.", "The resistivity times λ is 99.7 × 10⁻¹⁶ Ω m² along b, 138 along a and 275 along c, with a harmonic mean of 143.", "The mean plasma frequency is 0.84 eV for the majority spin and 0.07 eV for the minority spin, which add in squares. In these sums the two spins have 0.31 and 0.00 states per eV and atom. With one relaxation time, the current's spin polarisation is 99%, in favour of the majority spin.", "The remaining notes are on the crystal's structure and ground state.", "DFT often gives a metal weak moments that the real one lacks, so this one's may not be real."]}, "run_times": {"this_property": ["r²SCAN+rVV10 single point with band energies, 7 runs (16 atoms, 144 k-points, spin-polarised): from 38 s (bands at 30 k-points) to 3.0 min (bands at 320 k-points) on 16 vCPUs, summing to 9.8 min.", "BoltzTraP2, band interpolation and Boltzmann transport, 4 runs (16 atoms, 16 bands): from 3 s (30 irreducible k-points) to 3 s (378 irreducible k-points) on 4 vCPUs (AMD EPYC), summing to 12 s.", "Together these used 2.6 vCPU-hours."]}}